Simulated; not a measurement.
{"formula": "SiB6", "space_group": "Pm-3m", "property": "relaxed structure and ground state", "method": {"name": "rVV10", "program": "VASP 6.6.1", "in_general": "The crystal is relaxed with density functional theory in VASP, a plane-wave PAW code, using rVV10, a nonlocal van der Waals functional, with spin. DFT starts from a learned potential's guess (PET-MAD or PET-OMat) where that lies near the starting structure, and from the starting structure too where the guess goes far. A few collinear magnetic orders are tried wherever a moment survives, and the relaxation keeps the starting symmetry unless such an order lowers it. All this is at 0 K, for perfectly ordered crystals, without zero-point energy, spin–orbit coupling or a Hubbard U. VASP gives the energies, forces and stresses, and our own optimiser moves the atoms and the cell, with the stress corrected for the finite cutoff."}, "caution": "Some of these results are doubtful; see the notes after them.", "structure": {"cell": {"a": 4.145}, "sites": [["Si", "1a", 0, 0, 0], ["B", "6f", 0.2004, 0.5, 0.5]], "relaxed_in": "rVV10", "starting_structure": "a calculated one from the Materials Project", "before_relaxation": {"space_group": "Pm-3m", "cell": {"a": 4.134}, "sites": [["Si", "1a", 0, 0, 0], ["B", "6f", 0.2, 0.5, 0.5]]}}, "values": {"volume_Å3_per_atom": 10.17, "density_g_per_cm3": 2.17, "formation_energy_eV_per_atom": 0.426, "band_gap_eV": 0.07, "least_direct_gap_eV": 0.81, "magnetic_order": "none"}, "notes_on_the_results": {"notes": ["Relaxed SiB₆: space group Pm-3m, 7 atoms in the primitive cell, 10.17 Å³ per atom, 2.17 g/cm³", "Neighbours: Si has 24 B at 3.05 Å. B has 5 B (1 at 1.66 and 4 at 1.76 Å).", "Formation energy: 0.426 eV per atom, from Si (space group Fd-3m) and α-rhombohedral B (space group R-3m).", "Magnetism: no moments survive from a start with parallel spins.", "Band gap (rVV10): 0.07 eV, indirect, from X to M. The least direct gap is 0.81 eV, at X."], "on_the_method": {"caveats": ["This cubic structure comes from an early report, and calculations find it mechanically unstable. Real SiB₆ is a far larger, disordered orthorhombic crystal."]}}, "run_times": {"this_calculation": ["The learned potential PET-MAD, first guess at the structure, which DFT may not use (7 atoms): 17 s on 4 vCPUs (AMD EPYC).", "VASP, rVV10 single point (7 atoms, 54 k-points, spin-polarised, light settings): 17 s on 16 vCPUs (AMD EPYC).", "The learned potential PET-OMat, finite-difference Hessian to precondition DFT's relaxation, 3 runs (7 atoms): 9 to 13 s each on 4 vCPUs (AMD EPYC), summing to 31 s.", "VASP, rVV10 relaxation, 3 runs (7 atoms, 3 steps): from 22 s (128 k-points) to 31 s (7×7×7 k-mesh) on 16 vCPUs, summing to 84 s.", "VASP, rVV10 single point with band energies (7 atoms, 7×7×7 k-mesh, bands at 102 k-points): 29 s on 16 vCPUs (AMD EPYC).", "Together these used 38 vCPU-minutes."]}}